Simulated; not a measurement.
{"material": "amorphous Ti₀.₈Zr₀.₂O₂ on Ge", "family": "amorphous insulators on silicon, germanium and other cubic channels", "design": {"channel": "Ge", "host": "Ti", "guest": "Zr", "share": 0.2, "nitrogen": 0}, "what": "one periodic stack of amorphous Ti₀.₈Zr₀.₂O₂ and Ge(001), with two interfaces", "formula": "Ti32Zr8Ge88O96", "method": "A stack is periodic, with two abrupt interfaces on Ge(001), and has no native oxide, interlayer, hydrogen or fixed charge. The insulator has just enough extra anions to take the electrons of the faces' cut bonds. The insulator was melted and quenched between the faces by the learned potential PET-MAD, with every mass set to 25 u, under restraints that keep the channel whole, its back bonds free of anions, the anions apart and the film unpolarised. Then r²SCAN relaxed it for up to about eight steps at one k-point, with the channel's inner planes held, and lined up the two sides by the potentials at their atoms. The insulator's edges are medians over 6 cells of the glass alone, which PET-MAD quenched and r²SCAN relaxed. They are from PBE0 with 1/ε∞ of exact exchange, in one snapshot of PET-MAD's zero-point and 300 K vibrations. The channel's edges are HSE06's at r²SCAN's lattice, with the valence edge raised as spin–orbit coupling raises r²SCAN's. The code is our DFT code, but for the channel's lattice and spin–orbit shift and the glass's ε∞, which are VASP's.", "check_against_measurements": {"summary": "This method failed its check, against internal photoemission from one group on 12 channels and photoemission from seven groups on silicon. Between channels, a change in the insulator's conduction edge over the channel's valence edge was 0.68 eV off (root mean square), where 0.5 was allowed and predicting no change gives 0.70. A change of insulator was 0.69 eV off for electrons, against 0.64, and 0.87 for holes, against 0.92. Without silica, both were about twice as far off as predicting no change. Against internal photoemission, the conduction edges of insulators other than silica lay 0.5 eV too low on silicon, on average, and 0.5 eV too high on germanium. Barriers for holes were 0.7 eV too high on average, and Al₂O₃'s and HfO₂'s on silicon 0.9 to 2.3 eV too high. Nine of the alloy channels weren't compared, SiGe among them. The channel's gap, which the barrier for electrons subtracts, is unchecked, as are the density, the permittivity and the bonds.", "properties": {}}, "caveats": ["The potential feels no long-range field, and it sets where the ions near the interface end up, and so the interface's dipole. Melting eight pairs again in r²SCAN moved their mean barriers by up to 0.7 eV, and the standard errors leave that out.", "A stack has a gap if r²SCAN gives it over 0.3 eV at its one k-point. The others are averaged in, and the mean is unsound if they are the majority.", "By our own rule, a cell is partly crystallised if its cations' strongest Bragg peak is over half a perfect crystal's. Glassy ones have 0.15 to 0.4 of it, and some lie between.", "The hybrid's gaps of these glasses can miss those of real films by about 2 eV either way. Silica's is 9.9 eV against a measured 8.9 (Afanas'ev and Stesmans, 2000)."], "this_stack": {"electron_barrier_ev": 1.248, "hole_barrier_ev": 2.913, "r2scan_gap_at_one_k_point_ev": 0.817}, "mean_of_all_stacks": {"electron_barrier_ev": 1.219, "hole_barrier_ev": 2.943, "percent_with_a_gap": 90.0}, "partly_crystallised": false, "strongest_bragg_peak_of_the_cations": 0.184, "mean_atom_of_the_channel_faces": {"bonds_to_insulator_anions": 2.062, "bonds_to_insulator_cations": 0.062, "bonds_along_the_face": 0.0, "share_with_under_four_bonds": 0.0}, "largest_force_left_ev_angstrom": 0.096, "quench_ps": 13.8, "structure_from_learned_potential": {"lattice_angstrom": [[11.361, 0.0, 0.0], [0.0, 11.361, 0.0], [0.0, 0.0, 30.664]], "sites_fractional": [["Ge", 0.0369, 0.034, 0.4598], ["Ge", 0.2533, 0.2287, 0.4599], ["Ge", 0.9911, 0.4822, 0.4646], ["Ge", 0.2797, 0.7905, 0.469], ["Ge", 0.5049, 0.986, 0.4716], ["Ge", 0.7879, 0.2689, 0.4649], ["Ge", 0.5128, 0.524, 0.4644], ["Ge", 0.7312, 0.7222, 0.4655], ["Ge", 0.1351, 0.3756, 0.4185], ["Ge", 0.3922, 0.1156, 0.4177], ["Ge", 0.1373, 0.8812, 0.4177], ["Ge", 0.3755, 0.6387, 0.42], ["Ge", 0.6294, 0.3763, 0.4219], ["Ge", 0.8873, 0.1319, 0.4151], ["Ge", 0.6317, 0.8746, 0.4206], ["Ge", 0.8765, 0.6202, 0.4186], ["Ge", 0.0081, 0.2575, 0.3697], ["Ge", 0.2572, 0.0028, 0.3701], ["Ge", 0.0037, 0.7521, 0.3737], ["Ge", 0.2541, 0.5074, 0.373], ["Ge", 0.5066, 0.252, 0.3729], ["Ge", 0.7535, 0.0023, 0.373], ["Ge", 0.5037, 0.7553, 0.3719], ["Ge", 0.7496, 0.4993, 0.3718], ["Ge", 0.125, 0.125, 0.3242], ["Ge", 0.375, 0.375, 0.3242], ["Ge", 0.125, 0.625, 0.3242], ["Ge", 0.375, 0.875, 0.3242], ["Ge", 0.625, 0.125, 0.3242], ["Ge", 0.875, 0.375, 0.3242], ["Ge", 0.625, 0.625, 0.3242], ["Ge", 0.875, 0.875, 0.3242], ["Ge", 0.0, 0.0, 0.2779], ["Ge", 0.25, 0.25, 0.2779], ["Ge", 0.0, 0.5, 0.2779], ["Ge", 0.25, 0.75, 0.2779], ["Ge", 0.5, 0.0, 0.2779], ["Ge", 0.75, 0.25, 0.2779], ["Ge", 0.5, 0.5, 0.2779], ["Ge", 0.75, 0.75, 0.2779], ["Ge", 0.125, 0.375, 0.2316], ["Ge", 0.375, 0.125, 0.2316], ["Ge", 0.125, 0.875, 0.2316], ["Ge", 0.375, 0.625, 0.2316], ["Ge", 0.625, 0.375, 0.2316], ["Ge", 0.875, 0.125, 0.2316], ["Ge", 0.625, 0.875, 0.2316], ["Ge", 0.875, 0.625, 0.2316], ["Ge", 0.0, 0.25, 0.1852], ["Ge", 0.25, 0.0, 0.1852], ["Ge", 0.0, 0.75, 0.1852], ["Ge", 0.25, 0.5, 0.1852], ["Ge", 0.5, 0.25, 0.1852], ["Ge", 0.75, 0.0, 0.1852], ["Ge", 0.5, 0.75, 0.1852], ["Ge", 0.75, 0.5, 0.1852], ["Ge", 0.125, 0.125, 0.1389], ["Ge", 0.375, 0.375, 0.1389], ["Ge", 0.125, 0.625, 0.1389], ["Ge", 0.375, 0.875, 0.1389], ["Ge", 0.625, 0.125, 0.1389], ["Ge", 0.875, 0.375, 0.1389], ["Ge", 0.625, 0.625, 0.1389], ["Ge", 0.875, 0.875, 0.1389], ["Ge", 0.9942, 0.002, 0.0908], ["Ge", 0.2521, 0.2491, 0.0913], ["Ge", 0.9968, 0.5013, 0.0943], ["Ge", 0.2416, 0.7594, 0.0944], ["Ge", 0.5005, 0.9986, 0.0913], ["Ge", 0.7532, 0.2462, 0.0912], ["Ge", 0.4996, 0.4994, 0.0925], ["Ge", 0.7447, 0.7549, 0.0909], ["Ge", 0.1162, 0.3713, 0.0496], ["Ge", 0.3812, 0.1284, 0.0443], ["Ge", 0.1159, 0.8765, 0.0453], ["Ge", 0.3638, 0.6297, 0.0538], ["Ge", 0.6278, 0.3734, 0.0471], ["Ge", 0.8704, 0.1174, 0.0405], ["Ge", 0.6059, 0.8621, 0.0423], ["Ge", 0.8738, 0.6268, 0.0484], ["Ge", 0.988, 0.2656, 0.9981], ["Ge", 0.246, 0.0034, 0.0027], ["Ge", 0.01, 0.7282, 0.9982], ["Ge", 0.2202, 0.5233, 0.0113], ["Ge", 0.5267, 0.2375, 0.9975], ["Ge", 0.7153, 0.0068, 0.9965], ["Ge", 0.4807, 0.7107, 0.9925], ["Ge", 0.7741, 0.4799, 0.0041], ["Ti", 0.0368, 0.2144, 0.8022], ["Ti", 0.6975, 0.8616, 0.7533], ["O", 0.7512, 0.9395, 0.9451], ["O", 0.4565, 0.9636, 0.6976], ["O", 0.4673, 0.4024, 0.7375], ["O", 0.0259, 0.262, 0.9413], ["Ti", 0.397, 0.5422, 0.7456], ["Ti", 0.419, 0.8086, 0.6997], ["O", 0.5186, 0.3117, 0.5767], ["Ti", 0.0171, 0.6552, 0.8924], ["Ti", 0.3062, 0.7932, 0.9223], ["O", 0.7419, 0.7373, 0.894], ["Ti", 0.387, 0.2939, 0.7802], ["Ti", 0.5926, 0.9694, 0.6662], ["O", 0.2644, 0.8766, 0.8307], ["O", 0.7681, 0.7002, 0.6202], ["O", 0.2687, 0.389, 0.5813], ["O", 0.1395, 0.1383, 0.4808], ["O", 0.0687, 0.0611, 0.7915], ["Zr", 0.6079, 0.8865, 0.8926], ["O", 0.1022, 0.6443, 0.835], ["O", 0.5944, 0.0115, 0.6079], ["Zr", 0.728, 0.3516, 0.8165], ["Ti", 0.2985, 0.227, 0.6791], ["Ti", 0.5398, 0.1089, 0.8121], ["O", 0.1905, 0.3518, 0.6621], ["O", 0.0628, 0.5654, 0.5036], ["O", 0.5566, 0.5748, 0.9813], ["Ti", 0.885, 0.8946, 0.9074], ["O", 0.7783, 0.4287, 0.5967], ["Zr", 0.4311, 0.7943, 0.8058], ["Ti", 0.6322, 0.3675, 0.6143], ["O", 0.058, 0.5541, 0.6586], ["O", 0.0594, 0.0549, 0.7041], ["O", 0.6016, 0.7887, 0.8367], ["O", 0.0823, 0.9746, 0.6132], ["O", 0.9537, 0.7558, 0.9433], ["O", 0.8345, 0.3542, 0.8733], ["O", 0.3928, 0.886, 0.4894], ["Ti", 0.9829, 0.3584, 0.8878], ["O", 0.5169, 0.0377, 0.876], ["Ti", 0.9737, 0.9976, 0.568], ["O", 0.981, 0.0111, 0.9221], ["O", 0.0904, 0.8204, 0.7748], ["O", 0.9667, 0.1578, 0.5749], ["O", 0.3382, 0.2606, 0.5061], ["Ti", 0.0125, 0.9577, 0.7465], ["Ti", 0.6519, 0.6301, 0.9296], ["O", 0.0246, 0.5095, 0.9106], ["O", 0.3684, 0.667, 0.9498], ["O", 0.996, 0.8178, 0.5647], ["O", 0.6184, 0.1207, 0.978], ["Ti", 0.1471, 0.4551, 0.611], ["O", 0.3202, 0.7468, 0.753], ["O", 0.1713, 0.6041, 0.5873], ["O", 0.3645, 0.4455, 0.8859], ["Ti", 0.1216, 0.8061, 0.8333], ["O", 0.8582, 0.9626, 0.766], ["O", 0.7771, 0.765, 0.5177], ["O", 0.5726, 0.779, 0.9471], ["O", 0.2018, 0.7581, 0.5163], ["O", 0.3749, 0.1669, 0.8278], ["O", 0.4204, 0.839, 0.8821], ["O", 0.0646, 0.2128, 0.8659], ["O", 0.7684, 0.5419, 0.9513], ["Zr", 0.6177, 0.6479, 0.6573], ["O", 0.6691, 0.5299, 0.8271], ["O", 0.0033, 0.4057, 0.5936], ["O", 0.1658, 0.7494, 0.9007], ["O", 0.6825, 0.1735, 0.8333], ["Ti", 0.1018, 0.1157, 0.9162], ["O", 0.6991, 0.3148, 0.7513], ["O", 0.23, 0.0424, 0.8926], ["O", 0.645, 0.1098, 0.6903], ["Ti", 0.3555, 0.0184, 0.8551], ["O", 0.1243, 0.6268, 0.9851], ["O", 0.263, 0.8215, 0.6779], ["O", 0.5699, 0.5168, 0.6209], ["O", 0.5135, 0.1845, 0.7608], ["O", 0.8777, 0.2019, 0.8029], ["Ti", 0.43, 0.4676, 0.9382], ["O", 0.034, 0.4065, 0.8307], ["Ti", 0.4708, 0.482, 0.8418], ["Ti", 0.5821, 0.2446, 0.7078], ["Ti", 0.1475, 0.9634, 0.6646], ["Ti", 0.393, 0.3635, 0.5462], ["O", 0.5409, 0.8111, 0.7524], ["Ti", 0.6827, 0.0688, 0.5657], ["Zr", 0.8911, 0.5428, 0.631], ["O", 0.7661, 0.2023, 0.5158], ["O", 0.9815, 0.8334, 0.863], ["Zr", 0.0949, 0.4311, 0.7113], ["O", 0.4411, 0.4874, 0.5131], ["O", 0.5483, 0.5495, 0.8965], ["O", 0.9281, 0.6221, 0.5732], ["O", 0.8907, 0.616, 0.8478], ["O", 0.1595, 0.1065, 0.9739], ["O", 0.2484, 0.5426, 0.7194], ["O", 0.7622, 0.5661, 0.6879], ["Ti", 0.9804, 0.5364, 0.8038], ["O", 0.8949, 0.3736, 0.4931], ["O", 0.7703, 0.7332, 0.7784], ["Zr", 0.1588, 0.718, 0.7231], ["O", 0.4999, 0.3254, 0.9514], ["O", 0.4415, 0.9722, 0.8031], ["O", 0.3148, 0.8998, 0.9671], ["O", 0.5399, 0.3455, 0.8249], ["O", 0.673, 0.3519, 0.6734], ["O", 0.0455, 0.5806, 0.7505], ["Zr", 0.8687, 0.2929, 0.5633], ["Ti", 0.7924, 0.0577, 0.8133], ["O", 0.5852, 0.0348, 0.5173], ["O", 0.8122, 0.9575, 0.5758], ["O", 0.6274, 0.6162, 0.4836], ["O", 0.4534, 0.2507, 0.6693], ["O", 0.8736, 0.3681, 0.9905], ["O", 0.9796, 0.9869, 0.5089], ["O", 0.4834, 0.6296, 0.7048], ["O", 0.7264, 0.211, 0.5946], ["O", 0.4512, 0.6106, 0.8031], ["O", 0.7829, 0.9636, 0.8631], ["O", 0.0688, 0.3073, 0.7555], ["O", 0.9185, 0.396, 0.6876], ["O", 0.5236, 0.7987, 0.651], ["O", 0.3339, 0.4304, 0.802], ["Ti", 0.7878, 0.4252, 0.7174], ["O", 0.2597, 0.0834, 0.6614], ["Ti", 0.0876, 0.677, 0.5469], ["O", 0.8482, 0.4624, 0.7761], ["Ti", 0.7336, 0.6733, 0.8315], ["O", 0.6559, 0.0014, 0.7869], ["O", 0.0478, 0.8406, 0.6977], ["Ti", 0.8421, 0.7667, 0.5709], ["O", 0.3027, 0.4444, 0.9734], ["O", 0.7071, 0.874, 0.6954], ["O", 0.2865, 0.2417, 0.7382]]}, "structure_after_r2scan": {"lattice_angstrom": [[11.361, 0.0, 0.0], [0.0, 11.361, 0.0], [0.0, 0.0, 30.664]], "sites_fractional": [["Ge", 0.0332, 0.0303, 0.4577], ["Ge", 0.2486, 0.224, 0.4579], ["Ge", 0.9871, 0.477, 0.4625], ["Ge", 0.2753, 0.7855, 0.4665], ["Ge", 0.5001, 0.9793, 0.4688], ["Ge", 0.7829, 0.2651, 0.4626], ["Ge", 0.5109, 0.5197, 0.4617], ["Ge", 0.7293, 0.7165, 0.4627], ["Ge", 0.1335, 0.3732, 0.4181], ["Ge", 0.3893, 0.1129, 0.4169], ["Ge", 0.1346, 0.8789, 0.4166], ["Ge", 0.373, 0.6343, 0.419], ["Ge", 0.6265, 0.3724, 0.4208], ["Ge", 0.8841, 0.1292, 0.4141], ["Ge", 0.6304, 0.8706, 0.4196], ["Ge", 0.8753, 0.6162, 0.4174], ["Ge", 0.0065, 0.2554, 0.369], ["Ge", 0.2551, 0.0008, 0.3691], ["Ge", 0.0019, 0.7499, 0.3724], ["Ge", 0.2519, 0.5047, 0.3717], ["Ge", 0.5037, 0.2491, 0.3716], ["Ge", 0.751, 0.9998, 0.3717], ["Ge", 0.5014, 0.7527, 0.371], ["Ge", 0.7474, 0.4968, 0.3707], ["Ge", 0.125, 0.125, 0.3242], ["Ge", 0.375, 0.375, 0.3242], ["Ge", 0.125, 0.625, 0.3242], ["Ge", 0.375, 0.875, 0.3242], ["Ge", 0.625, 0.125, 0.3242], ["Ge", 0.875, 0.375, 0.3242], ["Ge", 0.625, 0.625, 0.3242], ["Ge", 0.875, 0.875, 0.3242], ["Ge", 0.0, 0.0, 0.2779], ["Ge", 0.25, 0.25, 0.2779], ["Ge", 0.0, 0.5, 0.2779], ["Ge", 0.25, 0.75, 0.2779], ["Ge", 0.5, 0.0, 0.2779], ["Ge", 0.75, 0.25, 0.2779], ["Ge", 0.5, 0.5, 0.2779], ["Ge", 0.75, 0.75, 0.2779], ["Ge", 0.125, 0.375, 0.2316], ["Ge", 0.375, 0.125, 0.2316], ["Ge", 0.125, 0.875, 0.2316], ["Ge", 0.375, 0.625, 0.2316], ["Ge", 0.625, 0.375, 0.2316], ["Ge", 0.875, 0.125, 0.2316], ["Ge", 0.625, 0.875, 0.2316], ["Ge", 0.875, 0.625, 0.2316], ["Ge", 0.0, 0.25, 0.1852], ["Ge", 0.25, 0.0, 0.1852], ["Ge", 0.0, 0.75, 0.1852], ["Ge", 0.25, 0.5, 0.1852], ["Ge", 0.5, 0.25, 0.1852], ["Ge", 0.75, 0.0, 0.1852], ["Ge", 0.5, 0.75, 0.1852], ["Ge", 0.75, 0.5, 0.1852], ["Ge", 0.125, 0.125, 0.1389], ["Ge", 0.375, 0.375, 0.1389], ["Ge", 0.125, 0.625, 0.1389], ["Ge", 0.375, 0.875, 0.1389], ["Ge", 0.625, 0.125, 0.1389], ["Ge", 0.875, 0.375, 0.1389], ["Ge", 0.625, 0.625, 0.1389], ["Ge", 0.875, 0.875, 0.1389], ["Ge", 0.9932, 0.002, 0.0906], ["Ge", 0.251, 0.2496, 0.0912], ["Ge", 0.9977, 0.5009, 0.094], ["Ge", 0.2409, 0.7593, 0.094], ["Ge", 0.4996, 0.9993, 0.0908], ["Ge", 0.7522, 0.2471, 0.0909], ["Ge", 0.4975, 0.5016, 0.0925], ["Ge", 0.7437, 0.7566, 0.0912], ["Ge", 0.1158, 0.3711, 0.0477], ["Ge", 0.3795, 0.1293, 0.0431], ["Ge", 0.1149, 0.8766, 0.0442], ["Ge", 0.3605, 0.6289, 0.0518], ["Ge", 0.6255, 0.3766, 0.0468], ["Ge", 0.8692, 0.118, 0.0395], ["Ge", 0.6049, 0.8621, 0.0412], ["Ge", 0.8732, 0.628, 0.0484], ["Ge", 0.982, 0.2682, 0.9977], ["Ge", 0.2435, 0.0042, 0.002], ["Ge", 0.0086, 0.7272, 0.9975], ["Ge", 0.2171, 0.5234, 0.0089], ["Ge", 0.5267, 0.2397, 0.9973], ["Ge", 0.7124, 0.0089, 0.9962], ["Ge", 0.4765, 0.7136, 0.9917], ["Ge", 0.7738, 0.4819, 0.0047], ["Ti", 0.0308, 0.2106, 0.8011], ["Ti", 0.6908, 0.8575, 0.7518], ["O", 0.7458, 0.9411, 0.944], ["O", 0.4493, 0.9595, 0.6943], ["O", 0.4623, 0.3983, 0.7352], ["O", 0.0199, 0.2615, 0.9404], ["Ti", 0.3907, 0.5373, 0.7446], ["Ti", 0.4126, 0.8041, 0.6974], ["O", 0.5147, 0.3031, 0.5736], ["Ti", 0.0092, 0.6544, 0.8914], ["Ti", 0.3, 0.7939, 0.921], ["O", 0.7353, 0.7384, 0.893], ["Ti", 0.3806, 0.2917, 0.7783], ["Ti", 0.5874, 0.9626, 0.6641], ["O", 0.2573, 0.8758, 0.8284], ["O", 0.7604, 0.691, 0.6181], ["O", 0.2638, 0.3849, 0.5786], ["O", 0.1333, 0.1361, 0.4789], ["O", 0.0617, 0.0564, 0.7905], ["Zr", 0.6018, 0.8856, 0.8913], ["O", 0.0915, 0.6429, 0.8336], ["O", 0.5885, 0.0063, 0.6058], ["Zr", 0.7227, 0.3465, 0.8147], ["Ti", 0.2931, 0.2228, 0.6769], ["Ti", 0.5333, 0.1053, 0.8103], ["O", 0.1848, 0.3471, 0.66], ["O", 0.0554, 0.5574, 0.5033], ["O", 0.5502, 0.5755, 0.9796], ["Ti", 0.8779, 0.894, 0.907], ["O", 0.7712, 0.4221, 0.5945], ["Zr", 0.4241, 0.7918, 0.8039], ["Ti", 0.6251, 0.3597, 0.6125], ["O", 0.052, 0.5468, 0.6566], ["O", 0.0525, 0.0489, 0.7027], ["O", 0.5951, 0.7875, 0.835], ["O", 0.0745, 0.9689, 0.6121], ["O", 0.9502, 0.7562, 0.9424], ["O", 0.8283, 0.3514, 0.8717], ["O", 0.3871, 0.8815, 0.4868], ["Ti", 0.9765, 0.3563, 0.8865], ["O", 0.5107, 0.0371, 0.8736], ["Ti", 0.9673, 0.9907, 0.5656], ["O", 0.976, 0.0094, 0.9206], ["O", 0.0835, 0.815, 0.7737], ["O", 0.9613, 0.151, 0.5715], ["O", 0.335, 0.2549, 0.5042], ["Ti", 0.0068, 0.9524, 0.7455], ["Ti", 0.648, 0.6311, 0.9298], ["O", 0.0178, 0.5082, 0.9088], ["O", 0.3641, 0.6701, 0.9485], ["O", 0.9902, 0.8109, 0.5633], ["O", 0.6156, 0.1219, 0.977], ["Ti", 0.1417, 0.4499, 0.6087], ["O", 0.314, 0.7443, 0.7512], ["O", 0.166, 0.5991, 0.5858], ["O", 0.3673, 0.4459, 0.8837], ["Ti", 0.1135, 0.8053, 0.833], ["O", 0.8518, 0.9568, 0.7642], ["O", 0.7766, 0.7586, 0.5152], ["O", 0.5669, 0.7806, 0.9457], ["O", 0.1954, 0.7515, 0.5135], ["O", 0.3681, 0.1646, 0.8252], ["O", 0.4134, 0.8405, 0.8803], ["O", 0.057, 0.2117, 0.8647], ["O", 0.7671, 0.5483, 0.9522], ["Zr", 0.6105, 0.6399, 0.6558], ["O", 0.6616, 0.5253, 0.8244], ["O", 0.9976, 0.3989, 0.5918], ["O", 0.1601, 0.7492, 0.8978], ["O", 0.6764, 0.1691, 0.831], ["Ti", 0.0966, 0.1158, 0.9157], ["O", 0.6936, 0.3082, 0.7496], ["O", 0.222, 0.0427, 0.8897], ["O", 0.6396, 0.1028, 0.6886], ["Ti", 0.3483, 0.0155, 0.853], ["O", 0.1206, 0.6261, 0.9825], ["O", 0.257, 0.8165, 0.676], ["O", 0.5621, 0.5082, 0.6197], ["O", 0.5059, 0.1802, 0.7586], ["O", 0.8716, 0.1978, 0.8011], ["Ti", 0.4288, 0.4699, 0.9371], ["O", 0.0281, 0.4046, 0.8292], ["Ti", 0.473, 0.4816, 0.8402], ["Ti", 0.5762, 0.2383, 0.7058], ["Ti", 0.1406, 0.9576, 0.6633], ["Ti", 0.3891, 0.3588, 0.5437], ["O", 0.5339, 0.8085, 0.7502], ["Ti", 0.6771, 0.063, 0.5633], ["Zr", 0.8839, 0.5349, 0.6294], ["O", 0.7588, 0.199, 0.5135], ["O", 0.9721, 0.8309, 0.8614], ["Zr", 0.0901, 0.4253, 0.7097], ["O", 0.438, 0.4817, 0.5104], ["O", 0.5493, 0.5507, 0.8947], ["O", 0.9224, 0.6155, 0.572], ["O", 0.8811, 0.6134, 0.8464], ["O", 0.1557, 0.1054, 0.9725], ["O", 0.2426, 0.5376, 0.7182], ["O", 0.7559, 0.5577, 0.6858], ["Ti", 0.9728, 0.534, 0.8025], ["O", 0.8894, 0.3687, 0.4902], ["O", 0.7621, 0.7282, 0.7771], ["Zr", 0.1525, 0.7134, 0.7222], ["O", 0.4985, 0.3286, 0.9511], ["O", 0.4356, 0.9694, 0.8011], ["O", 0.3095, 0.9031, 0.9644], ["O", 0.5354, 0.342, 0.8225], ["O", 0.6685, 0.3434, 0.6714], ["O", 0.0396, 0.5751, 0.749], ["Zr", 0.8631, 0.2864, 0.5612], ["Ti", 0.7871, 0.0535, 0.8114], ["O", 0.5811, 0.0272, 0.5148], ["O", 0.8059, 0.9524, 0.573], ["O", 0.6241, 0.6129, 0.4809], ["O", 0.4483, 0.2448, 0.6668], ["O", 0.8643, 0.3654, 0.9884], ["O", 0.9766, 0.9793, 0.5068], ["O", 0.4765, 0.625, 0.7029], ["O", 0.7226, 0.2039, 0.5926], ["O", 0.4476, 0.6094, 0.801], ["O", 0.7763, 0.9606, 0.8613], ["O", 0.0594, 0.3024, 0.754], ["O", 0.9132, 0.3889, 0.6857], ["O", 0.5201, 0.7934, 0.6494], ["O", 0.3305, 0.4294, 0.7994], ["Ti", 0.783, 0.4177, 0.7161], ["O", 0.2525, 0.079, 0.6602], ["Ti", 0.0826, 0.6716, 0.5451], ["O", 0.8414, 0.4575, 0.7744], ["Ti", 0.7253, 0.6703, 0.8305], ["O", 0.6502, 0.9982, 0.7846], ["O", 0.0422, 0.8356, 0.6964], ["Ti", 0.8365, 0.7583, 0.569], ["O", 0.2956, 0.4485, 0.9686], ["O", 0.7024, 0.869, 0.6938], ["O", 0.2794, 0.2413, 0.7357]]}, "definitions": "The barrier for holes is the channel's valence edge less the insulator's, and that for electrons is the insulator's conduction edge less the channel's. By our own rule, the glass's valence edge passes over one filled level for every 20 anions, which in oxides usually puts it 0.2 to 0.7 eV under the highest, and with nitrogen can put it further. Its conduction edge passes over up to as many empty levels that are spread over fewer than ten atoms.", "run_times": ["r²SCAN and HSE06 on the channel's crystal in our DFT code (8 atoms): 44 s on 16 vCPUs (Intel Xeon).", "melt, quench and vibrations of the glass with PET-MAD, 6 runs (105 atoms): 916 to 2,461 s each on 4 vCPUs (AMD EPYC, Intel Xeon).", "r²SCAN relaxation of the glass in our DFT code, 6 runs (105 atoms): 199 to 940 s each on 16 vCPUs (AMD EPYC, Intel Xeon).", "levels of the glass in our DFT code, once with HSE06 and twice with dielectric-dependent PBE0, 6 runs (105 atoms): 274 to 733 s each on 16 vCPUs (AMD EPYC, Intel Xeon).", "melt and quench of the insulator on the channel with PET-MAD, 10 runs (224 atoms): 957 to 1,257 s each on 16 vCPUs (AMD EPYC).", "r²SCAN relaxation of the stack in our DFT code, 10 runs (224 atoms): 175 to 385 s each on 16 vCPUs (AMD EPYC, Intel Xeon)."]}